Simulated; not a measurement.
{"formula": "ZnCo2O4", "space_group": "Fd-3m", "property": "the electronic and static permittivities, Born charges and optical vibrations at Γ", "method": {"name": "the dielectric response, starting from the crystal as relaxed in PBE", "program": "our DFT code", "run_in": "PBE", "as_run": ["Our DFT code calculated the response to a field and the vibrations at Γ by perturbation theory in PBE, for the relaxed crystal."], "by_quantity": ["birefringence: PBE, of the electrons alone, at long wavelengths; in size", "refractive index: PBE, of the electrons alone, at long wavelengths"], "in_general": "Perturbation theory gives the electronic permittivity and, except in most magnets, the Born charges. Where it can't take the ground state's functional, another stands in. Harmonic vibrations give the ions' part. Against measurements, r²SCAN's electronic permittivity was typically 5% off (HSE06's 2%), at worst 31% high or 66% low, and the top frequency 3%. Across 120 crystals, r²SCAN's static permittivity was typically 4% off below 20, and 21% above. Our DFT code gives the electrons' response and force constants. A repeat uses VASP. Our own scripts take slopes where runs give only forces or Berry phases, impose symmetry and sum rules, find the modes, and apply Gonze and Lee's formulas.", "caveats": ["In our tests r²SCAN's ε∞ was 7% above measurement in GaAs, but 29% in Cu₂O, whose band edge has d states."]}, "notes": ["Our DFT code calculated the response to a field and the vibrations at Γ by perturbation theory in PBE, for the relaxed crystal."], "caution": "Some of these results are doubtful; see the notes after them.", "structure": {"origin_choice": 2, "cell": {"a": 8.152}, "sites": [["Zn", "8a", 0.125, 0.125, 0.125], ["Co", "16d", 0.5, 0.5, 0.5], ["O", "32e", 0.2647, 0.2647, 0.2647]], "relaxed_in": "PBE", "starting_structure": "a calculated one from the Materials Project"}, "values": {"electronic_permittivity": 10.11, "static_permittivity": 13.2, "refractive_index": 3.179, "birefringence": 0, "lowest_optical_vibration_at_Γ_in_cm⁻¹": 171, "highest_vibration_at_Γ_without_the_longitudinal_shift_in_cm⁻¹": 673, "highest_vibration_at_Γ_with_the_longitudinal_shift_in_cm⁻¹": 673}, "notes_on_the_results": {"notes": ["Electronic permittivity ε∞, with the ions held: 10.11. Well below the gap and above the vibrations, the mean gives a refractive index of 3.179. In PBE, whose gaps are usually too narrow, the least direct gap is only 0.76 eV, so the index and the figures that follow from it may be too large. In our tests r²SCAN's ε∞ was 7% above measurement in GaAs, but 29% in Cu₂O, whose band edge has d states.", "Born charges in e, as means over directions: Zn +2.27, Co +2.13 (principal values +1.57, +1.57 and +3.26), O −1.63.", "Static permittivity, with the ions free and the cell held: 13.2. Of the 3.10 that the ions add to the mean, 1.75 comes from the vibration at 551 cm⁻¹ (kinetic energy 69% O and 31% Co) and 0.99 from that at 190 cm⁻¹ (65% Zn and 25% Co). The polar vibrations' mean frequency, weighted by what each adds and taken over inverse squares, is 298 cm⁻¹.", "Optical vibrations at Γ, without the longitudinal shift, in cm⁻¹: 171 (×3), 190* (×3), 235 (×3), 356 (×2), 372* (×3), 426 (×3), 452 (×2), 456, 491 (×3), 491 (×3), 502 (×2), 551* (×3), 583 (×3), 611* (×3), 652, 673. Those marked * are infrared-active. The lowest one's kinetic energy is 95% Zn, and the highest one's 100% O. With the field that a long polar wave brings, the polar vibrations reach 627 cm⁻¹ at most, so the highest frequency is still the 673 of one that isn't polar."], "on_the_method": {"caveats": ["In PBE, whose gaps are usually too narrow, the least direct gap is only 0.76 eV, so the index and the figures that follow from it may be too large."]}}, "run_times": {"this_calculation": ["Our DFT code, PBE DFPT Γ-point phonons, permittivity and Born charges with their ground state (14 atoms, 7×7×7 k-mesh, 8×8×8 k-mesh for the field's response in a reduced basis): 79 s on 16 vCPUs (AMD EPYC)."]}}